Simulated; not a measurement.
{"formula": "SrLaRh2O6", "space_group": "Pmn2_1", "property": "band gap", "method": {"name": "HSE06, without phonons or spin–orbit coupling", "program": "The DFT code, with its own PAW data", "known_error": "We have no test on such magnets, and in our tests on 44 magnetic insulators of 3d metals HSE06 missed the measured gap by 0.7 eV on average."}, "notes": ["In our tests on eight semiconductors of Ru or Ir, HSE06's gaps were 0.3 eV wider than measured on average, and r²SCAN's were the nearer in six.", "An atomic sphere holds only a third to three quarters of a 4d or 5d ion's spin.", "The remaining notes are on the crystal's structure and ground state.", "Without a U, r²SCAN can turn an insulating oxide or halide with moments into a metal.", "r²SCAN can give a metal moments that are too large, or that the real one lacks, and can choose the wrong order."], "caution": "Some of these results are doubtful; see the notes after them.", "values": {"band_gap_eV": 0.52, "gap_type": null, "least_direct_gap_eV": null, "sizes_of_the_largest_moments_within_atomic_spheres_μB": {"Rh": 0.54}}, "structure": {"cell": {"a": 7.862, "b": 5.659, "c": 5.537}, "sites": [["Sr", "2a", 0, 0.2052, 0], ["La", "2a", 0, 0.7019, 0.4791], ["Rh", "4b", 0.2499, 0.2481, 0.4907], ["O", "2a", 0, 0.2779, 0.5689], ["O", "2a", 0, 0.7691, 0.9036], ["O", "4b", 0.2064, 0.9539, 0.2884], ["O", "4b", 0.2078, 0.4597, 0.1987]], "relaxed_in": "r²SCAN", "starting_structure": "a guess, made by putting other elements into another crystal's structure, and relaxing or resizing it with learned potentials"}, "ground_state": {"method": "r²SCAN", "program": "dft", "energy_above_hull_meV_per_atom": 2, "band_gap_eV": 0.0, "magnetic_order": "ferromagnetic"}, "notes_on_the_results": {"notes": ["By itself the majority spin has a gap of 2.00 eV, and the minority spin one of 0.52.", "The band edges were sought over the whole zone, but the least direct gap wasn't.", "HSE06's state is the lowest that the DFT code found in a search among other orbitals, spin states and valences, in the ground state's cell and magnetic order.", "It lies 7.1 meV per atom below the state that HSE06 reaches without a search, which has no gap.", "Atoms of Rh whose moments are alike in size in r²SCAN, at about 0.27 μB, have from 0.08 to 0.54 μB in it.", "Its electrons have less symmetry than the structure, which wasn't relaxed in that state.", "A distortion would probably widen the gap.", "The search can miss a lower state, and doesn't try orders of the charges or orbitals that need a larger cell.", "The gap is from a k-mesh of 64 points, and changes by under 1% on one of 198.", "HSE06 can hold up moments and open a false gap in a compound of a 4d or 5d metal that is really a metal, as many ruthenates and molybdates are.", "The structure was relaxed as a metal's, since r²SCAN leaves it no gap."]}, "run_times": {"this_property": ["HSE06 single point (20 atoms, 64 k-points, spin-polarised): 77 s on 16 vCPUs (Intel Xeon).", "HSE06 search for a lower state of the electrons (20 atoms, 64 k-points, spin-polarised): 14 min on 16 vCPUs (Intel Xeon).", "HSE06 single point with a search for the band edges (20 atoms, 64 k-points, spin-polarised): 97 s on 16 vCPUs (Intel Xeon).", "HSE06 single point with a search for the band edges, on a denser k-mesh (20 atoms, 198 k-points, spin-polarised): 6.7 min on 16 vCPUs (Intel Xeon).", "Together these used 6.2 vCPU-hours."]}}